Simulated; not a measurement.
{"formula": "MgWF6", "space_group": "R-3", "property": "magnetic ground state among collinear orders", "method": {"name": "r²SCAN+U (U = 3 eV on W)", "program": "dft", "known_error": "On oxides and halides with a U in our tests, it told rightly whether a magnet has a net moment or is an antiferromagnet in 158 of 184, missed measured ordered moments by 0.3 μB on average, and gave an order to 10 of 11 that really have none. Its competing phases and elements may have used one too. Put on one zero, their energies agreed within 0.13 meV per atom in nine of ten, but about one magnetic run in fifty ended in another state."}, "notes": ["The moments are spins alone, and a site's is that within a sphere whose radius is about 0.4 of its atom's shortest bond. That holds only a third to three quarters of a 4d or 5d ion's spin.", "The values with spin–orbit coupling rest on a further run, with no atom moved and the spins started along c. All the others leave it out.", "The gap in r²SCAN+U may be too narrow, but a U on Mo or W can also open a gap in a crystal that is really a metal.", "The magnetic orders were compared without spin–orbit coupling, which is strong on W, and can change which is lowest."], "caution": "Some of these results are doubtful; see the notes after them.", "structure": {"cell": {"a": 5.142, "c": 14.021}, "sites": [["Mg", "3a", 0, 0, 0], ["W", "3b", 0, 0, 0.5], ["F", "18f", 0.003, 0.3874, 0.2512]], "relaxed_in": "r²SCAN+U (U = 3 eV on W)", "starting_structure": "a calculated one from the Materials Project"}, "values": {"magnetic_order": "ferromagnetic", "kind_of_order_is_decided_in_this_method": false, "net_moment_μB_per_formula_unit": 2.0, "magnetisation_T": 0.22, "site_moments_μB": {"W": 0.96}, "with_spin_orbit": {"sizes_of_spin_moments_μB": {"W": 0.93}, "net_spin_moment_μB_per_formula_unit": 1.93}, "without_it_on_the_same_k_points": {"sizes_of_spin_moments_μB": {"W": 0.96}, "net_spin_moment_μB_per_formula_unit": 2.0}, "list_of_orders": [{"order": "parallel spins", "energy_meV_per_magnetic_atom": 0}, {"order": "spins opposed in 2/3 of the W–W pairs at 5.14 Å and 1/3 at 5.54 Å", "energy_meV_per_magnetic_atom": 0.2}, {"order": "spins opposed in 2/3 of the W–W pairs at 5.14 Å and 2/3 at 5.54 Å", "energy_meV_per_magnetic_atom": 0.3}, {"order": "spins opposed in none of the W–W pairs at 5.14 Å and all at 5.54 Å", "energy_meV_per_magnetic_atom": 0.3}]}, "ground_state": {"method": "r²SCAN+U", "program": "dft", "energy_above_hull_meV_per_atom": 0}, "notes_on_the_results": {"notes": ["By their coarse meshes of k-points, the list's energies can be several meV off.", "The lowest orders that were compared lie within 1 meV per magnetic atom of each other, so in this method the crystal would order only below about 10 K, if at all, unless other pairs of spins couple more strongly.", "The magnetic order is undecided, since the lowest states are too close to rank with confidence. One of them has opposed spins and no net moment, and the values are for another.", "This is the lowest state found from five collinear starts. The list's distances and energies, per W, are from rougher runs with fewer k-points, on the structure relaxed from parallel spins. With the full k-points, and relaxed only where that promised a gain, the best other state lies 0.2 meV per W higher. In the rougher runs, an opposed order at +0.3 meV per W has a gap in r²SCAN+U that is 0.09 eV wider than parallel spins'. The list leaves out the state without moments, which lies at +2255.", "The electrons with a U may settle in several states, and this is the lowest that a search found in this cell."]}}